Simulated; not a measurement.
{"formula": "BaCuCoF6", "space_group": "C2", "property": "band gap", "method": {"name": "HSE06, without phonons or spin–orbit coupling", "program": "dft", "known_error": "In our tests on 44 magnetic insulators of 3d metals, HSE06 missed the measured gap, mostly an edge of absorption, by 0.7 eV on average, and was usually too wide."}, "notes": ["Whether the gap is direct is judged in the zone of the magnetic cell, which is twice as large as the crystal's primitive cell and folds its bands.", "Excitations within a partly filled d shell can absorb light far below this gap.", "The remaining notes are on the crystal's structure and ground state.", "r²SCAN+U can choose the wrong magnetic order, or give one to a crystal that really has none."], "values": {"band_gap_eV": 3.56, "gap_type": "direct", "least_direct_gap_eV": 3.56, "sizes_of_the_largest_moments_within_atomic_spheres_μB": {"Co": 2.64, "Cu": 0.83}}, "structure": {"cell": {"a": 5.585, "b": 8.995, "c": 5.589, "beta": 92.92}, "sites": [["Ba", "2a", 0, 0, 0], ["Cu", "2b", 0, 0.6809, 0.5], ["Co", "2b", 0, 0.3393, 0.5], ["F", "4c", 0.138, 0.5218, 0.688], ["F", "4c", 0.1752, 0.2085, 0.7382], ["F", "4c", 0.1843, 0.8271, 0.6789]], "relaxed_in": "r²SCAN+U (U = 2.3 eV on Co)", "starting_structure": "a calculated one from the Alexandria database"}, "ground_state": {"method": "r²SCAN+U", "program": "dft", "energy_above_hull_meV_per_atom": 41, "band_gap_eV": 1.59, "magnetic_order": "antiferromagnetic"}, "run_times": {"this_property": ["HSE06 single point with band energies (18 atoms, 30 k-points, bands at 6 k-points, spin-polarised): 1.9 min on 16 vCPUs (AMD EPYC)."]}}